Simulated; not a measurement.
{"formula": "Na2SmTbSe4", "space_group": "P2/m", "property": "orbital make-up of the electronic states", "method": {"name": "r²SCAN+rVV10, with Löwdin's projections of the states", "program": "our DFT code", "known_error": "In our tests on 61 crystals, our DFT code and VASP agreed within 0.05 eV on a centre and 1 point on a share nine times in ten, but another choice of orbitals often changes a share by 10 to 60% of itself, and typically moves a centre by 0.1 eV, or by 0.3 for an early metal's d and 0.7 for a metal's p."}, "notes": ["Our DFT code projects the states on free atoms' orbitals, made orthogonal by Löwdin's method, and our own script averages over energy, so counts and shares are approximate.", "A shell's centre is the mean energy of the middle 80% of its filled states, over all its element's atoms, and its marks are the means around their 10% and 90% points. Its count includes its share of the bonds, so a formally empty shell has one too.", "Energies are from the valence-band top, and states are counted down to −17 eV. A shell may have gaps between its marks, so its centre is a mean and needn't be a level. Weight in a distant band can pull a mark far out, and the centre too.", "The shares of the highest filled and the lowest empty state are means over any states that are degenerate with them. Those within 0.3 eV can differ, since a flatter band nearby can outweigh that state.", "The rest of the states lies in shells that aren't named, such as most elements' outer s, or in no orbital, as between the atoms. Most metals' empty p shells aren't projected on, so their neighbours' counts and shares take in part of that weight.", "The d shells of Sm and Tb are wide enough to take in part of the neighbours' states, so their weight in the filled states can be too high.", "These states are calculated without spin–orbit coupling, which would split Se 4p.", "The remaining notes are on the crystal's structure and ground state.", "Sm and Tb are calculated as trivalent, with their 4f electrons held in the core, so those moments and levels are left out. Their PAW files are pslibrary's, regenerated with an added f projector that was set by agreement with VASP.", "Sm's empty 4f level may really lie below the conduction band, and narrow the gap.", "The gap in r²SCAN+rVV10 is usually too narrow, unless a real 4f level lies inside it."], "structure": {"cell": {"a": 7.199, "b": 4.156, "c": 7.276, "beta": 109.25}, "sites": [["Na", "1a", 0, 0, 0], ["Na", "1e", 0.5, 0.5, 0], ["Sm", "1f", 0, 0.5, 0.5], ["Tb", "1g", 0.5, 0, 0.5], ["Se", "2m", 0.2491, 0, 0.7366], ["Se", "2n", 0.2587, 0.5, 0.2653]], "relaxed_in": "r²SCAN+rVV10", "starting_structure": "a calculated one from the Alexandria database"}, "values": {"filled_shells": {"Sm 5d": {"electrons_per_atom": 1.8, "centre_eV": null, "lower_mark_eV": null, "upper_mark_eV": -1.1}, "Tb 5d": {"electrons_per_atom": 1.8, "centre_eV": null, "lower_mark_eV": null, "upper_mark_eV": -1.1}, "Se 4p": {"electrons_per_atom": 4.9, "centre_eV": -1.62, "lower_mark_eV": -2.8, "upper_mark_eV": -0.6}}, "shares_within_0.3_eV_of_the_valence_band_top_percent": {"Se 4p": 96, "Sm 5d": 1, "Tb 5d": 1, "the rest": 2}, "shares_within_0.3_eV_of_the_conduction_band_bottom_percent": {"Sm 5d": 44, "Tb 5d": 37, "Se 4p": 10, "the rest": 10}, "shares_of_the_highest_filled_state_percent": {"Se 4p": 99, "the rest": 1}, "shares_of_the_lowest_empty_state_percent": {"Tb 5d": 43, "Sm 5d": 39, "Se 4p": 8, "the rest": 9}}, "ground_state": {"method": "r²SCAN+rVV10", "program": "our DFT code", "energy_above_hull_meV_per_atom": 1, "magnetic_order_without_4f_moments": "none"}, "notes_on_the_results": {"notes": ["Part of Sm 5d lies far down, among the s bands, which pull its lower mark down to −10.1 eV, and can pull its centre too, which comes out at −2.63 eV, so neither is given as a value.", "Part of Tb 5d lies far down, among the s bands, which pull its lower mark down to −10.5 eV, and can pull its centre too, which comes out at −2.70 eV, so neither is given as a value."]}, "run_times": {"this_property": ["Our DFT code, r²SCAN+rVV10 single point with density of states (8 atoms, 96 k-points, 832-point k-mesh for the density of states): 35 s on 16 vCPUs (Intel Xeon)."]}}